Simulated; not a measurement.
{"formula": "Y2Pt3InGa4", "space_group": "P-4m2", "property": "Bader charges", "method": {"name": "r²SCAN, with Bader's analysis of the density", "program": "our DFT code", "known_error": "In our tests on over 100 crystals, our DFT code's and VASP's mean charges of an element differed by 0.01 e in the median, and by about 0.3 e at most, in perchlorates, where our DFT code's match a calculation with all the electrons."}, "notes": ["Sites are numbered by element in the order of the structure's list, and are given only where an element's atoms differ by 0.05 e or more.", "A Bader charge is not an oxidation state: in a salt it's usually smaller, and in an alloy it also counts how the atoms share the space.", "Our own script averages the atoms' charges, and gives any maximum of the density on a bond between two like atoms of a non-metal or metalloid to those atoms.", "Electrons between the atoms, as in an electride, count as an atom's unless the density has a maximum there.", "The values leave out spin–orbit coupling."], "structure": {"cell": {"a": 4.191, "c": 10.867}, "sites": [["Y", "2g", 0, 0.5, 0.2627], ["Pt", "1a", 0, 0, 0], ["Pt", "2g", 0, 0.5, 0.6287], ["In", "1b", 0.5, 0.5, 0], ["Ga", "1c", 0.5, 0.5, 0.5], ["Ga", "1d", 0, 0, 0.5], ["Ga", "2g", 0, 0.5, 0.8506]], "relaxed_in": "r²SCAN", "starting_structure": "a calculated one from the Alexandria database"}, "values": {"mean_charges_e": {"Y": 1.81, "Pt": -1.58, "In": 0.22, "Ga": 0.23}, "charges_of_unlike_sites_e": {"Pt1": -1.33, "Pt2": -1.71, "Ga1": 0.46, "Ga2": 0.45, "Ga3": 0.0}, "mean_basin_volumes_Å3": {"Y": 16.1, "Pt": 25.8, "In": 19.7, "Ga": 15.4}}, "ground_state": {"method": "r²SCAN", "program": "our DFT code", "energy_above_hull_meV_per_atom": 54, "magnetic_order": "none"}, "run_times": {"this_property": ["Our DFT code, r²SCAN single point with Bader charges (10 atoms, 432 k-points): 42 s on 4 vCPUs (Intel Xeon)."]}}